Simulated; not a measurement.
{"film": "amorphous In–Ga–Zn oxide (In:Ga:Zn = 1:1:4)", "defect": "a proton", "series": "Protons in whole cells of amorphous In–Ga–Zn oxides, from film to film", "method": "Plane-wave PAW DFT in our DFT code, at the one k-point (¼, ¼, ¼) and at the film's own fixed lattice. r²SCAN found the structures, with the middle of a smooth cutoff at 330 eV in the searches and then at 540 eV. HSE06, DD-PBE0 and HISS are single points at those structures, at 510 eV. DD-PBE0 has 1/ε∞ = 0.272 of exact exchange, by the film's calculated ε∞, and HISS is a double range-separated hybrid. An even number of electrons was relaxed without spin, and then tested for a lower magnetic state in r²SCAN, but not in the hybrids. \"HSE06, relaxed\" has each structure converged again in HSE06. The search alone was at the k-point (½, ½, ½). A site is named by the metals about its O in the perfect film. The proton was relaxed from three starts on every O, and from more on the lower ones, with no anneal of the film. The hydride was relaxed in holes throughout the cell, and again about the lowest. A minimum or a hop wasn't kept if its atoms that move over 0.5 Å are 20 or more, and form a chain across the cell, and so join their own images. A glass can relax for good when it's disturbed. So at low or limiting minima the defect was undone and the film relaxed, and any gain of over 0.05 eV was added back there, and at each minimum that is nearer to that film than to the first. That test can miss a gain, so a low site may still owe some of its depth to one. It can also find a gain that a form hadn't taken, which puts that form too high. At −1, H was also searched throughout the cell as a hydroxyl beside two electrons that metals trap, mostly by drawing two metals together as the O between them made way. That search was at (¼, ¼, ¼), and passed over any form whose undoing left the glass itself lower. Each such form has its own correction for images. It had no hops, so how fast it arises is unknown. Hops between those minima were then tried in rounds, the likeliest to carry the flow first, by nudged elastic bands or from guessed saddles, and each saddle was converged and relaxed down both sides. It gets the lesser of their gains, and lies no lower than either. A converged elastic band also joins its own ends, at its top, and a low one that failed to was run longer, with twice the images. A band can step over a narrow saddle or a gain, or pass through a minimum or a hop that spans the cell, and so may join its ends too low. The search paired only minima whose O lie within 3.5 Å in the perfect film, and tried at most two hops between two O. But the film can shift two O together, so a last stage also allowed pairs whose O lie further apart, and any hop that was guessed to be low. It tried those that were likely to lower the way across, in up to six rounds. The long-range barrier is the top of the lowest way that was found from a site to its own periodic image, over the cell's lowest site, without the zero-point energy. The diffusivity D is that of one defect in equilibrium on the whole periodic network, as the mean of three axes. The search aims at the lowest way in any direction, so D is often that of one channel, which repeats from cell to cell. Rates are from harmonic transition-state theory with quantum modes and no thermal expansion, times Skodje and Truhlar's tunnelling factor for a parabolic barrier. A prefactor is one saddle's rate divided by exp(−barrier/kT), so it includes the zero-point energy, which the barrier leaves out. Every method's rate has r²SCAN's prefactor, in which any other mode within 15 cm⁻¹ of zero counts as 15. The modes are the whole cell's, at the search's settings. A site's share of the time includes its vibrations' free energy, and a rate from the lowest site counts only for that site's share. Only the sites and saddles that matter most were converged at 540 eV, and have their own hybrids and modes. The rest keep the search's energies, moved as those moved on average, though a hybrid can reorder them by a few tenths of an eV. A linear fit of ours, of the hybrids' energies to interatomic distances, then picked any further minima of charge +1 that a hybrid might put under the lowest, and up to three of those were converged too. One was passed over if it lay in another relaxed film, or if its own or a neighbour's undoing showed a gain in r²SCAN, or by that fit one of over half its depth in a hybrid. No value is the fit's. It also picked saddles to converge, where their assumed heights made a hybrid's way across seem too low or too high. A step's free energy is never taken as lower than that of either end. Where unconverged minima more than halved D in that way, the weightiest were converged too. A missed hop would make D too low, and a missed deeper site too high. A real film also has rarer and deeper sites than one cell, and other defects that trap, so fewer defects should move more slowly there. A formation energy has the Fermi level at the same method's conduction edge, with the atoms at rest, counts O from ½O₂ and H from ½H₂, and has Kumagai and Oba's correction for a charge's images, as the mean over the cell's converged structures at that charge. The level is the Fermi level at which the lowest forms that were found at the two charges tie, wherever they lie in the cell. It's counted from that edge, so one in the gap is negative. D at the edge is for the Fermi level at the conduction edge, if the proton freely becomes the cell's lowest hydride or, where that was searched, its lowest hydroxyl beside two trapped electrons, which are assumed not to move. It counts H's own three modes in each. A hydride can in fact hop, which may raise it by several decades where the (+1/−1) level is in the gap, while a lower form at −1 would lower it. In, Ga and Zn count as bonded to O within 2.65, 2.35 and 2.5 Å, and to H within 2.45, 2.2 and 2.25. A bond to O is broken or made if it passes that by 0.15 Å on both sides.", "film's_making": "The film is modelled by 6 cubic, periodic and stoichiometric cells of 156 atoms, with no surface and no hydrogen of their own. A learned potential cooled each from a melt, at 10 K/ps from 1,900 to 700 K, at no pressure. 2 more of this film's cells were dropped for beginning to crystallise. r²SCAN relaxed the cells to zero pressure, though a cube keeps a shear stress of about 1 GPa, and aged them: it put a vacancy (neutral, and +2) or a proton at each O, or a hydride beside each metal atom, relaxed, undid that and relaxed again, and kept any form that was over 0.04 eV lower with no O–O or metal–metal bond. A wider search can still find lower ones. A sputtered or ALD film isn't made so, and its structure may differ.", "known_errors": "In six cells of different compositions, r²SCAN's search went on with more starts at every O and about 70% more hops, but within its limits on which minima it pairs. That moved the barrier by at most 0.04 eV (3%), and D at 300 °C by at most 0.4 of a decade. An anneal by a learned potential, of 32 ps at up to 900 K, then led to a deeper site in two, by 0.12 and 0.18 eV (9 and 15% of the barrier, and about a decade in D), or in all six, by up to 0.5, if changes that span the cell count. In 14 cells the lowest site and the two weightiest saddles were converged again in a cell eight times as large, in r²SCAN at the lower cutoff and with no new search. The heights of 27 saddles moved by 0.12 eV (root mean square; 9% of the mean barrier), and by up to 0.3, while 1 didn't converge. None of those cells was of lowered density. Some of a site's depth in a hybrid may be a gain of the film's that r²SCAN lacks. The remaining tests were of single hops in such films. At the full cutoff and with opposite finite differences, 12 hops' r²SCAN prefactors moved by 0.08 of a decade (root mean square; 20%), but the harmonic approximation itself wasn't tested. At the same structures, 31 r²SCAN barriers differed in VASP by 0.05 eV (root mean square; 6%). Against the RPA at the same structures, 36 barriers of defects with H were on average 12% lower in r²SCAN, and 7 to 8% in HSE06 and DD-PBE0, while HISS's scattered by 12%. For 24 of bare vacancies, the root mean square difference was 5% in HSE06 and DD-PBE0, 10% in r²SCAN and 14% in HISS.", "lab_check": "For H⁺ in crystalline In₂O₃, HSE06's diffusivity at 450 °C was 6 times the measured one, within our bar of 30 times, but its activation energy was 44% (0.21 eV) too high, which misses our bar of 25%. In amorphous InGaZnO₄, HSE06's diffusivity (a geometric mean of eight cells) was off from four measured ones by a factor of 12 (from the logarithms' root mean square), within the bar of 30, being about 12 times too low at 100 °C and 19 times too high at 400. Its activation energy was 54% (0.44 eV) over the slope through those four, which misses the bar of 25%, and the other methods' were 46 to 68% over. The search was widened after the first comparison, in which HSE06 had a factor of 14 and 61%. The four are from one study, by way of a later paper's figure, of films rich in H whose ratio we took to be 1:1:1, and don't lie on one line: deuterium's slope up to 200 °C is 0.89 eV, and H's from 300 °C is 1.29. In crystalline ZnO, where we set no bar as measured slopes disagree, HSE06's diffusivity at 300 °C was about 85 times two measured ones, which traps may lower. Models of films' anneals and transistors' drift that were built on like calculations have missed their tests against measurements.", "cell": {"name": "cell 6", "atoms": "In12 Ga12 Zn48 O84", "side_Å": 12.51, "film's_density_g/cm³": 5.7, "defects_per_cm³": "5e+20"}, "search": "384 relaxations and 372 tried hops (12 of them in the last stage) gave 337 minima and 273 saddles that were kept. Of those, 7 sites and 15 tops were converged at 540 eV and kept, which in r²SCAN at 300 °C have 98% of the defect's time and 69% of the resistance. The main ones are given.", "lowest_sites": [{"site": "O 88 (InZn3)", "hydrogen": [{"nearest_O_Å": 1.02, "next_O_Å": 1.56, "between_those_O_Å": 2.57, "nearest_O's_metals": "Zn at 2.06 Å (4 O), Zn at 2.13 Å (4 O), In at 2.17 Å (6 O)", "Bader_charge_e": 0.62}], "film's_change": {"furthest_move": "O by 1.30 Å", "move_over_0.5_Å": "2 O and 1 Zn", "bonds_broken": "1 Ga–O and 3 Zn–O", "bonds_made": "1 Zn–O"}, "over_the_lowest_eV": {"r²SCAN": 0.0, "HSE06": 0.0, "DD-PBE0": 0.0, "HISS": 0.0, "HSE06, relaxed": 0.0}, "share_of_the_defect's_time_in_r²SCAN": {"100 °C": "45%", "400 °C": "26%"}}, {"site": "O 149 (InGaZn2)", "hydrogen": [{"nearest_O_Å": 0.995, "next_O_Å": 1.67, "between_those_O_Å": 2.64, "nearest_O's_metals": "Zn at 2.03 Å (4 O), Zn at 2.12 Å (5 O), In at 2.14 Å (5 O)", "Bader_charge_e": 0.61}], "film's_change": {"furthest_move": "O by 1.16 Å", "move_over_0.5_Å": "2 O", "bonds_broken": "1 Ga–O and 1 Zn–O"}, "over_the_lowest_eV": {"r²SCAN": 0.03, "HSE06": 0.05, "DD-PBE0": 0.06, "HISS": 0.11, "HSE06, relaxed": 0.05}, "share_of_the_defect's_time_in_r²SCAN": {"100 °C": "38%", "400 °C": "34%"}}], "lowest_way_across_in_r²SCAN": {"steps": 23, "sites": "O 151 (InGaZn2), O 155 (InZn3), O 99 (InGaZn2), O 145 (GaZn3), O 118 (In2Zn2), O 84 (InGaZn), O 123 (InGa2), O 112 (InGa2Zn), O 154 (GaZn2), O 94 (Ga2Zn2), O 149 (InGaZn2), O 151 (InGaZn2)"}, "limiting_steps": [{"step": "the proton turns on its O", "top": "a saddle", "sites": ["In2Zn"], "H_moves_Å": 2.39, "film's_change": {"furthest_move": "O by 0.51 Å", "move_over_0.5_Å": "1 O"}, "hydrogen": [{"nearest_O_Å": 0.963, "next_O_Å": 2.64, "between_those_O_Å": 2.84, "nearest_O's_metals": "Zn at 1.90 Å (4 O), In at 2.08 Å (4 O)", "Bader_charge_e": 0.54}], "atoms_within_3.5_Å_of_the_moving_H_xyz": "H 0.00 0.00 0.00; O 0.32 0.82 -0.40; In 1.34 -0.03 -2.00; Zn -1.12 2.02 -0.71; In -0.64 -0.93 2.21; O 0.52 0.91 2.43; O 2.48 -0.77 0.54; O 0.58 -1.95 -1.78; Zn 2.37 0.90 1.48; O -0.80 -2.72 1.07; O -2.36 0.22 1.89; Zn 0.76 -3.17 -0.20; O -3.08 1.49 -0.68", "imaginary_wavenumber_cm⁻¹": 192, "over_the_lowest_site_eV": {"r²SCAN": 1.3, "HSE06": 1.29, "DD-PBE0": 1.31, "HISS": 1.46, "HSE06, relaxed": 1.29}, "prefactor_from_r²SCAN's_lowest_site_THz": {"100 °C": 1800.0, "200 °C": 1700.0, "300 °C": 1700.0, "400 °C": 1800.0}, "share_of_the_network's_resistance_in_r²SCAN": {"100 °C": "18%", "400 °C": "16%"}}, {"step": "the proton turns on its O", "top": "a saddle", "sites": ["InZn3"], "H_moves_Å": 2.27, "film's_change": {"furthest_move": "O by 0.36 Å"}, "hydrogen": [{"nearest_O_Å": 0.961, "next_O_Å": 2.38, "between_those_O_Å": 3.25, "nearest_O's_metals": "Zn at 1.90 Å (4 O), In at 2.15 Å (5 O)", "Bader_charge_e": 0.53}], "atoms_within_3.5_Å_of_the_moving_H_xyz": "H 0.00 0.00 0.00; O 0.87 -0.28 -0.30; Zn -1.65 1.24 0.17; O -1.77 -0.13 1.60; Zn -0.37 -1.44 1.90; Zn 2.10 1.13 -0.63; O -0.71 2.08 -1.20; In 0.41 -1.83 -1.72; O 0.09 -2.73 0.41; O -1.48 -1.26 -2.12; O 1.12 -0.62 2.81; O -3.29 0.53 -0.60", "imaginary_wavenumber_cm⁻¹": 253, "over_the_lowest_site_eV": {"r²SCAN": 1.16, "HSE06": 1.25, "DD-PBE0": 1.27, "HISS": 1.36, "HSE06, relaxed": 1.25}, "prefactor_from_r²SCAN's_lowest_site_THz": {"100 °C": 73.0, "200 °C": 68.0, "300 °C": 68.0, "400 °C": 69.0}, "share_of_the_network's_resistance_in_r²SCAN": {"100 °C": "23%", "400 °C": "9%"}, "sets_the_barrier_in": ["r²SCAN", "HSE06", "DD-PBE0", "HSE06, relaxed"]}, {"step": "the proton turns on its O", "top": "a saddle", "sites": ["GaZn2"], "H_moves_Å": 2.46, "film's_change": {"furthest_move": "O by 0.52 Å", "move_over_0.5_Å": "1 O"}, "hydrogen": [{"nearest_O_Å": 0.969, "next_O_Å": 2.0, "between_those_O_Å": 2.82, "nearest_O's_metals": "Ga at 1.87 Å (4 O), Zn at 1.99 Å (4 O)", "Bader_charge_e": 0.58}], "atoms_within_3.5_Å_of_the_moving_H_xyz": "H 0.00 0.00 0.00; O 0.37 0.86 -0.25; Zn -0.02 -0.49 1.90; O -1.65 -0.86 0.72; O 1.49 -1.32 1.06; Ga 0.02 0.93 -2.08; Zn 1.45 2.21 0.75; O -1.12 -0.47 -2.51; Zn -2.52 -0.70 -1.07; O -1.04 0.95 2.83; Zn 3.12 -0.35 0.82; In -2.71 1.06 1.43; O -0.94 2.48 -1.97; In 1.58 -2.94 -0.26; O 1.59 0.86 -2.93; Zn -0.17 -2.20 -2.68", "imaginary_wavenumber_cm⁻¹": 539, "over_the_lowest_site_eV": {"r²SCAN": 1.24, "HSE06": 1.38, "DD-PBE0": 1.43, "HISS": 1.71, "HSE06, relaxed": 1.38}, "prefactor_from_r²SCAN's_lowest_site_THz": {"100 °C": 600.0, "200 °C": 450.0, "300 °C": 400.0, "400 °C": 380.0}, "share_of_the_network's_resistance_in_r²SCAN": {"100 °C": "20%", "400 °C": "12%"}}, {"step": "the proton moves to another O", "top": "a saddle", "sites": ["Ga2Zn2", "GaZn2"], "H_moves_Å": 1.23, "film's_change": {"furthest_move": "Zn by 0.38 Å"}, "hydrogen": [{"nearest_O_Å": 1.154, "next_O_Å": 1.33, "between_those_O_Å": 2.47, "nearest_O's_metals": "Ga at 1.84 Å (4 O), Zn at 2.06 Å (4 O), Zn at 2.22 Å (4 O)", "Bader_charge_e": 0.63}], "atoms_within_3.5_Å_of_the_moving_H_xyz": "H 0.00 0.00 0.00; O -0.42 0.93 0.54; O 0.71 -0.93 -0.63; Zn 1.28 0.66 1.68; Ga 0.49 -0.17 -2.29; O -1.09 -1.95 1.25; Ga -2.19 0.99 1.03; O -1.35 -0.01 -2.28; O 2.71 0.19 0.51; Ga 2.40 -1.74 -0.19; Zn -0.30 -3.10 -0.10; Zn 0.25 3.04 0.67; Zn 2.63 1.61 -0.96; Zn -0.51 -1.30 3.00; O 1.55 1.34 -2.61; Ga -2.05 1.69 -2.16; O 1.27 -0.55 3.19; Zn -2.40 -1.74 -1.86", "imaginary_wavenumber_cm⁻¹": 706, "over_the_lowest_site_eV": {"r²SCAN": 1.06, "HSE06": 1.17, "DD-PBE0": 1.21, "HISS": 1.47, "HSE06, relaxed": 1.16}, "prefactor_from_r²SCAN's_lowest_site_THz": {"100 °C": 9400.0, "200 °C": 3900.0, "300 °C": 2300.0, "400 °C": 1600.0}, "share_of_the_network's_resistance_in_r²SCAN": {"100 °C": "0%", "400 °C": "1%"}, "sets_the_barrier_in": ["HISS"]}], "long-range_barrier_eV": {"r²SCAN": 1.16, "HSE06": 1.25, "DD-PBE0": 1.27, "HISS": 1.48, "HSE06, relaxed": 1.25}, "its_range_across_methods": {"eV": 0.32, "percent_of_their_mean": 25}, "that_barrier_plus_the_lowest_site's_formation_energy_eV": {"r²SCAN": 0.01, "HSE06": 0.26, "DD-PBE0": 0.64, "HISS": 0.65, "HSE06, relaxed": 0.29}, "level_(+1/−1)_between_the_lowest_forms,_with_H⁻_alone_at_−1,_from_the_conduction_edge_eV": {"r²SCAN": 0.99, "HSE06": 0.82, "DD-PBE0": 0.44, "HISS": 0.56, "HSE06, relaxed": 0.78}, "that_level_with_the_lower_of_H⁻_and_a_hydroxyl_beside_two_trapped_electrons_eV": {"r²SCAN": 0.87, "HSE06": 0.68, "DD-PBE0": 0.32, "HISS": 0.54, "HSE06, relaxed": 0.65}, "methods_agree_on_that_one's_sign": true, "note_on_it": "In r²SCAN it rests on a shallow trap, whose electrons the band may take in a larger cell.", "diffusivity": {"100 °C": {"log10_of_D_in_cm²/s": {"r²SCAN": -16.3, "HSE06": -16.9, "DD-PBE0": -17.2, "HISS": -19.2, "HSE06, relaxed": -16.9}, "range_in_decades": 2.9, "log10_of_D_at_the_edge": "the same", "proton's_over_deuteron's_in_r²SCAN": 1.4}, "200 °C": {"log10_of_D_in_cm²/s": {"r²SCAN": -13.0, "HSE06": -13.5, "DD-PBE0": -13.8, "HISS": -15.3, "HSE06, relaxed": -13.5}, "range_in_decades": 2.3, "log10_of_D_at_the_edge": "the same", "proton's_over_deuteron's_in_r²SCAN": 1.4}, "300 °C": {"log10_of_D_in_cm²/s": {"r²SCAN": -10.8, "HSE06": -11.3, "DD-PBE0": -11.5, "HISS": -12.8, "HSE06, relaxed": -11.3}, "range_in_decades": 2.0, "log10_of_D_at_the_edge": "the same", "proton's_over_deuteron's_in_r²SCAN": 1.4}, "400 °C": {"log10_of_D_in_cm²/s": {"r²SCAN": -9.4, "HSE06": -9.8, "DD-PBE0": -9.9, "HISS": -11.0, "HSE06, relaxed": -9.7}, "range_in_decades": 1.7, "log10_of_D_at_the_edge": "the same", "proton's_over_deuteron's_in_r²SCAN": 1.4}}, "Arrhenius_fit_of_D": {"activation_energy_eV": {"r²SCAN": 1.15, "HSE06": 1.18, "DD-PBE0": 1.21, "HISS": 1.35, "HSE06, relaxed": 1.19}, "log10_of_D0_in_cm²/s": {"r²SCAN": -0.7, "HSE06": -0.9, "DD-PBE0": -0.9, "HISS": -0.9, "HSE06, relaxed": -0.9}}, "notes": ["The defect was undone at 61 minima of charge +1, and the film gained under 0.05 eV at each.", "At 1 of these sites and saddles the modes failed, or didn't suit a minimum or a saddle, so the others' stand in."], "run_times": ["rough r²SCAN relaxations of a search, in our DFT code, 67 runs (156 atoms): 37 to 195 s each on 4 vCPUs (AMD EPYC, Intel Xeon).", "rough r²SCAN searches for saddles, from guesses or nudged elastic bands, with their descents, in our DFT code, 120 runs (157 atoms): 575 to 3,398 s each on 4 vCPUs (AMD EPYC, Intel Xeon).", "rough r²SCAN searches for saddles, from guesses or nudged elastic bands, with their descents, in our DFT code, 12 runs (157 atoms): 134 to 600 s each on 8 vCPUs (AMD EPYC, Intel Xeon).", "r²SCAN relaxation and single point, in our DFT code, 6 runs (157 atoms): 13 to 22 s each on one H200.", "single points in HSE06, DD-PBE0, HISS, with the search for lower states, in our DFT code, 14 runs (157 atoms): 37 to 60 s each on one H200.", "HSE06 relaxation and single point, in our DFT code, 7 runs (157 atoms): 20 to 26 s each on one H200.", "the whole cell's rough r²SCAN force constants, by finite differences, in our DFT code, 15 runs (157 atoms): 103 to 151 s each on one H200.", "single points in HSE06, DD-PBE0, HISS, with the search for lower states, in our DFT code, 8 runs (157 atoms): 37 to 56 s each on one H100.", "r²SCAN relaxation and single point, in our DFT code (157 atoms): 15 s on one H100.", "r²SCAN saddle search and single point, in our DFT code, 8 runs (157 atoms): 12 to 24 s each on one H200.", "HSE06 saddle search and single point, in our DFT code, 7 runs (157 atoms): 23 to 37 s each on one H200.", "HSE06 saddle search and single point, in our DFT code, 7 runs (157 atoms): 28 to 35 s each on one H100.", "the molecule H₂ in each method, in our DFT code (2 atoms): 51 s on one H200.", "r²SCAN relaxation and single point, in our DFT code (157 atoms): 242 s on 8 vCPUs (AMD EPYC).", "HSE06 relaxation and single point, in our DFT code (157 atoms): 25 s on one H100.", "r²SCAN saddle search and single point, in our DFT code, 6 runs (157 atoms): 176 to 342 s each on 8 vCPUs (AMD EPYC, Intel Xeon).", "the whole cell's rough r²SCAN force constants, by finite differences, in our DFT code, 6 runs (157 atoms): 136 to 160 s each on one H100."]}